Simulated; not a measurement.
{"formula": "HfSe2", "space_group": "P-3m1", "property": "point defect", "of": {"defect": "Zr on Hf's site"}, "method": {"name": "r²SCAN+rVV10 supercell at one k-point, searched from several starting structures in PBEsol, corrected for its size, and set against HSE06's band edges, with the energies of the states that are stable or nearly so from a larger supercell of 108 atoms", "program": "VASP 6.6.1, with our DFT code for the band edges and the permittivity, and pydefect 0.10.1 for the correction", "known_error": "This sort of defect wasn't checked systematically, but donors' levels deeper than 0.1 eV were 0.4 eV from measured ones on average, and anion vacancies' 0.6 eV; formation energies were 0.5 eV off for Schottky and Frenkel pairs, nearly all in halides, and a like calculation of neutral oxygen vacancies was 0.8 eV off; those tests had no larger supercell."}, "notes": ["Charges from +2 to −2 were calculated, in a supercell of 54 atoms whose images lie 11.3 Å apart. There, at one mean-value k-point, away from Γ, VASP relaxed 15 defect structures with PBEsol, and then, with r²SCAN+rVV10, the best at each charge that the defect held. A relaxation stops, often at its first step in the second functional, once it is predicted to gain under 4 meV more in the first or 8 meV in the second, and that gain is counted. One that runs out of steps may have up to 50 meV left. The size correction (after Kumagai and Oba) uses a static permittivity of 6 to 44 by axis.", "Where Zr has a partly filled d or f shell, its levels are less sure, since r²SCAN misplaces such a shell.", "An electron that might trap itself beside it wasn't sought. Only the nearest neighbours are listed, so longer bonds may be left out.", "The remaining notes are on the crystal's structure and ground state.", "With spin–orbit coupling a gap in r²SCAN+rVV10 is usually too narrow, so it needn't be nearer the real one than the gap without."], "caution": "The crystal's structure or ground state is in some doubt; see the notes after the results.", "values": {"host_band_gap_eV": 1.16, "stable_charges": [0], "transition_levels": [], "formation_energy_with_fermi_level_at_valence_band_top_eV": {"0": 0.02}, "formation_energy_with_fermi_level_in_mid_gap_eV": 0.02, "growth_for_these_energies": {"favours_the_defect": "most", "chemical_potentials_from_elements_at_0_K_eV": {"Zr": -1.89, "Hf": -1.82}, "in_equilibrium_with": ["solid ZrSe₂ from the Materials Project"]}}, "structure": {"cell": {"a": 3.752, "c": 6.207}, "sites": [["Hf", "1a", 0, 0, 0], ["Se", "2d", "1/3", "2/3", 0.2511]], "relaxed_in": "r²SCAN+rVV10", "starting_structure": "a calculated one from the Materials Project"}, "ground_state": {"method": "r²SCAN+rVV10", "program": "our DFT code", "energy_above_hull_meV_per_atom": 0, "magnetic_order": "none"}, "notes_on_the_results": {"notes": ["Aligned by the mean electrostatic potential, HSE06's valence-band top lies 0.17 eV below r²SCAN+rVV10's, and its conduction-band bottom 0.18 eV above r²SCAN+rVV10's, whose gap is 0.81 eV with the supercell's settings. These values leave out spin–orbit coupling, which narrows the ground state's gap by 0.18 eV. Unless it is said below, a deep level stays put while those edges move, so its depth changes by that edge's shift.", "With r²SCAN+rVV10, VASP also relaxed the states that are stable or nearly so in a larger supercell, of 108 atoms whose images lie 14.4 Å apart, and corrected them likewise. That changed their energies by 0.00 eV at 0. The results include those changes, while the structures and any other state's energy are the first cell's. Counting from the valence-band top, the first cell alone gave no level in the gap.", "The defect is neutral at every Fermi level, with no level in the gap.", "At a charge of 0, it has 6 Se at 2.69 Å, where Hf had 6 Se at 2.67 Å.", "The remaining notes are on the crystal's structure and ground state.", "At its size, the gap in r²SCAN+rVV10 is typically 20 to 40% too narrow, by our tests, and can be under half the real one."]}, "run_times": {"this_property": ["Our DFT code, r²SCAN single point, 2 runs (3 atoms): 5 s (144 k-points) and 8 s (600 k-points) on 4 vCPUs (AMD EPYC).", "Our DFT code, r²SCAN single point with band energies, 4 runs (3 atoms): from 5 s (320 k-points, bands at 15 k-points) to 7 s (320 k-points, bands at 207 k-points) on 4 vCPUs (AMD EPYC), summing to 23 s.", "Our DFT code, HSE06 single point with band energies (3 atoms, 243 k-points, bands at 4 k-points): 40 s on 16 vCPUs (AMD EPYC).", "Our DFT code, r²SCAN DFPT Γ-point phonons, permittivity and Born charges with their ground state (3 atoms, 243 k-points, 1,125-point k-mesh for the density and further k-points of its own for the field's response): 58 s on 4 vCPUs (AMD EPYC).", "pydefect, finite-size charge corrections, 14 runs: 2 to 3 s each on 4 vCPUs, summing to 33 s.", "Its runs, timed or not, include those on the perfect crystal, and any on an element, but not those behind its hull of competing phases."]}}